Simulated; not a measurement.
{"formula": "Tl2PbCeS4", "space_group": "P2/m", "property": "effective masses", "method": {"name": "r²SCAN+rVV10 without spin–orbit coupling or phonons, as the bare bands' conductivity masses, averaged over each edge's carriers at 300 K", "program": "The DFT code and BoltzTraP2 26.3.1"}, "notes": ["A carrier's mass is the harmonic mean over directions.", "The distance to the next band is the least at one k-point, among the states within 0.1 eV of the edge.", "Spin–orbit coupling on its heavy atoms can change the masses markedly.", "Values are capped at 50 mₑ. A heavier mass is only rough, and the interpolation's noise can make it far too light.", "Coordinates of k are in the reciprocal axes of the conventional cell.", "The remaining notes are on the crystal's structure and ground state.", "r²SCAN leaves the 4f electron of trivalent Ce at the Fermi level, which can make an insulator a metal. A partly filled 4f shell has several states in r²SCAN, and a calculation can end in one that is up to 0.1 eV per atom above the lowest.", "The ground state's two gaps alone don't show whether spin–orbit coupling has inverted the bands.", "Without spin–orbit coupling, the gap in r²SCAN+rVV10 of a compound of Pb, Bi or Po can be far wider than the real one, as it is in PbTe and Bi₂Te₃.", "With spin–orbit coupling a gap in r²SCAN+rVV10 is usually too narrow, unless the bands are inverted, so it needn't be nearer the real one than the gap without."], "caution": "Some of these results are doubtful; see the notes after them.", "values": {"electron_mass_mₑ": 13, "electron_masses_by_direction_mₑ": {"along b": 5.8, "along [101]": 17, "at 3° from [10−1]": "over 50"}, "electron_density_of_states_mass_mₑ": 15, "effective_density_of_conduction_states_at_300_K_per_cm3": 1.4e+21, "conduction_bottom_at": "zone-boundary point k = (0, 0.5, 0)", "distance_to_the_next_conduction_band_eV": 0.0, "hole_mass_mₑ": 0.52, "hole_masses_by_direction_mₑ": {"along b": 0.28, "along [101]": 0.47, "at 3° from [10−1]": 12}, "hole_density_of_states_mass_mₑ": 1.1, "effective_density_of_valence_states_at_300_K_per_cm3": 2.8e+19, "valence_top_at": "Γ", "distance_to_the_next_valence_band_eV": 0.76}, "structure": {"cell": {"a": 7.221, "b": 4.153, "c": 7.664, "beta": 107.93}, "sites": [["Tl", "1a", 0, 0, 0], ["Tl", "1e", 0.5, 0.5, 0], ["Pb", "1f", 0, 0.5, 0.5], ["Ce", "1g", 0.5, 0, 0.5], ["S", "2m", 0.2622, 0, 0.7103], ["S", "2n", 0.2823, 0.5, 0.2946]], "relaxed_in": "r²SCAN+rVV10", "starting_structure": "a calculated one from the Alexandria database"}, "ground_state": {"method": "r²SCAN+rVV10", "program": "dft", "energy_above_hull_meV_per_atom": 20, "magnetic_order": "none"}, "notes_on_the_results": {"notes": ["Electrons, whose edge lies at the zone-boundary point k = (0, 0.5, 0): 5.79 mₑ along b, 16.8 along [101] and 440 at 3° from [10−1], with a harmonic mean of 12.8. Their density-of-states mass, with all bands and valleys, is 14.8 mₑ. At the edge's own wavevector, the next band lies 0.04 eV higher. Among the states within 0.1 eV of the edge, that vertical distance falls to zero.", "HSE06 puts the valence top at zone-boundary point k = (0.5, 0, −0.5), so the holes' masses may differ from these.", "Spin–orbit coupling may invert these bands, which would make these masses false.", "The gap of these bands, 0.25 eV, is well under HSE06's with spin–orbit coupling, 0.74, so a light band's mass is probably too light.", "The conduction band may be cerium's 4f, which r²SCAN misplaces.", "The remaining notes are on the crystal's structure and ground state.", "Its Ce comes out tetravalent, with no moment, which is doubtful in a compound without N, O, F or Cl: in our tests Ce was trivalent in all 30 such compounds that had a gap and a measured structure, though most of their formulas ask for that. So the real crystal, if it exists, may have moments on Ce, and then a narrower gap or none, whatever the method's usual error."], "on_the_method": {"known_error": "We have no test on bands as narrow as its electrons', whose masses depend strongly on the functional, and whose real carriers often hop as small polarons."}}, "run_times": {"this_property": ["r²SCAN+rVV10 single point with band energies, 5 runs (8 atoms, 96 k-points): from 6 s (bands at 320 k-points) to 45 s (bands at 289 k-points) on 16 vCPUs, summing to 86 s.", "r²SCAN+rVV10 single point with band energies (8 atoms, 96 k-points, bands at 1 k-point): 9 s on 4 vCPUs (Intel Xeon).", "BoltzTraP2, band interpolation and Boltzmann transport (8 atoms, 8 bands, 580 irreducible k-points): 8 s on 4 vCPUs (AMD EPYC).", "Together these used 24 vCPU-minutes."]}}